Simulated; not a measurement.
{"film": "amorphous In–Ga oxide (In:Ga = 1:2)", "defect": "an oxygen vacancy", "method": "Plane-wave PAW DFT in VASP 6.6.1, with the potentials In_d, Ga_d_GW, Zn, O and H, at 450 eV, in a periodic amorphous cell of about 72 metal atoms, made self-consistent at the one k-point (¼, ¼, ¼). Each run begins with a rough one in PBEsol, which in a charged cell gives a BRMIX warning, as it starts from neutral atoms. Every run is a single point at a structure that r²SCAN relaxed in our DFT code, in a cell that a learned potential had quenched. A defect's structure is a minimum from a search about one site. It needn't be the lowest there, nor its charge the stable one. The cell has one defect for about 100 O, and a uniform background cancels any charge. Its O are matched to the perfect film's by the least movement, which also names any vacant site, and a distance from the defect is from the nearest of that site and its H. r²SCAN and LAK are meta-GGAs, and HSE06 is a screened hybrid. A hyperfine coupling, as ESR or ENDOR sees it, is between the cell's one unpaired electron and a nucleus, with the atoms at rest, scalar relativity and no spin–orbit coupling. It has an isotropic (Fermi contact) part and a dipolar one, and its principal values include both. The core's polarisation is included for O, and left out for the metals. The nuclear g-factors are 5.586 for ¹H, −0.758 for ¹⁷O, 1.231 for ¹¹⁵In, 1.344 for ⁶⁹Ga and 0.350 for ⁶⁷Zn, from PySCF's table. An atom's spin is that within its own sphere, so the atoms' spins add up to less than one, and H's small sphere holds only about 37% of a neutral H atom's. The spread is the share of the atoms over which the spin lies, by the participation ratio of their spins' sizes. The pattern's standard deviation is that in field of all the ESR lines together, resolved splittings included, from the couplings of all the cell's In, Ga and H, taken as those isotopes, over all directions, at a g of 2 and in a much greater field. It isn't one line's width, and where one nucleus gives most of it, ESR may see separate lines. In, Ga and Zn count as bonded to O within 2.65, 2.35 and 2.5 Å, and to H within 2.45, 2.2 and 2.25, and H to O within 1.3.", "film's_making": "The film is modelled by 8 cubic, periodic and stoichiometric cells of 180 atoms, with no surface and no hydrogen of their own. A learned potential cooled each from a melt, at 10 K/ps from 1,900 to 700 K, at no pressure. r²SCAN relaxed the cells to zero pressure, though a cube keeps a shear stress of about 1 GPa, and aged them: it put a vacancy (neutral, and +2) or a proton at each O, or a hydride beside each metal atom, relaxed, undid that and relaxed again, and kept any form that was over 0.04 eV lower with no O–O or metal–metal bond. A wider search can still find lower ones. A sputtered or ALD film isn't made so, and its structure may differ.", "known_errors": "Such a form is almost never the stable one, and many sites have none. Of about 2,100, 99% lay over the mean of the two neighbouring charges in HSE06, and a neutral H atom by 1.7 to 3.2 eV. In eight small radicals in r²SCAN, each element's largest principal values were on average within 3% of those of PySCF with all electrons. In another, whose spin lies in a p orbital of O, r²SCAN's isotropic part there was 50% too large, and HSE06's 4%. At a Zn with spin in its d shell, the core's term that is left out can exceed the isotropic coupling. In six defects' cells in r²SCAN, four k-points moved the largest isotropic coupling by at most 3%, though in three the gap closed, so a larger cell, which wasn't tried, might not hold the electron so. LAK's and HSE06's values are at r²SCAN's structure, and would differ at their own. No second code has repeated a film.", "lab_check": "Against the largest principal values at ten nuclei, of interstitial Zn in ZnSe, H in CaF₂, muonium in MgO and the radicals ZnH, GaO and InO, HSE06's median miss was 5%, with eight within 30%, which passes our bars of 15% and three quarters. r²SCAN's was 5%, and LAK's 6%. But the only Ga and In among them, in GaO and InO, were 46 and 68% too small in HSE06, 30 and 44% in r²SCAN, and 10 and 12% in LAK. We found no measured coupling of a vacancy, or in a film.", "series": "Hyperfine couplings: oxygen vacancies in amorphous In–Ga oxide (In:Ga = 1:2)", "cell": {"name": "cell 1, site 135", "atoms_with_no_defect": "In24 Ga48 O108", "side_Å": 13.02, "film's_density_g/cm³": 5.82}, "charge": "+1", "metals_about_the_vacant_site_in_the_perfect_film": "InGa3", "atoms_within_4_Å_of_the_defect_or_described_below,_by_their_numbers_in_this_cell,_xyz_in_Å": "the vacant site: 0.00 0.00 0.00; O 123: 0.59 0.51 1.77; In 16: -1.74 0.98 0.08; Ga 64: 0.04 -1.50 1.45; Ga 51: 1.68 1.38 0.52; Ga 44: 1.37 -0.98 -1.64; O 96: 1.37 -1.95 0.00; O 156: -0.47 -1.62 -1.93; O 158: 2.58 0.31 -0.77; O 147: -2.71 -0.93 -0.05; O 117: 0.89 0.37 -2.89; Ga 28: -1.86 -2.30 -0.90; O 112: -1.15 2.89 -0.63; O 86: -0.92 -3.01 0.58; O 116: 1.57 2.87 -0.54; O 101: -2.01 1.24 2.36; O 92: -1.24 -1.47 2.87; Ga 53: -0.80 -0.49 -3.45; Ga 41: -0.32 1.69 3.23; O 134: 1.27 -2.32 2.53; O 152: 3.21 1.73 1.51; Ga 25: 0.15 3.55 -1.78; In 18: 2.68 0.44 3.19; In 8: 0.73 -3.94 -0.63", "about_this_form": ["A wider search in r²SCAN has since found a lower form at this site and charge."], "electrons": "one more than O²⁻, OH⁻, H⁻ and H₂ need", "spin's_spread": {"r²SCAN": 0.038, "LAK": 0.034, "HSE06": 0.03}, "atom_with_the_most_spin_in_its_sphere": {"r²SCAN": "In 16", "LAK": "In 16", "HSE06": "In 16"}, "nuclei,_which_are_any_H_and_the_atoms_with_the_most_spin_or_contact_density": [{"nucleus": "¹¹⁵In of atom 16", "neighbours": "O at 2.12, 2.14, 2.15 and 2.31 Å; nearest metal Ga at 3.00 Å", "from_the_defect_Å": 2.0, "in_the_perfect_film": "O at 2.09, 2.12, 2.14, 2.16 and 2.18 Å; nearest metal Ga at 3.09 Å", "moved_from_there_Å": 0.79, "spin_in_s,_p_and_d": {"r²SCAN": "0.152 0.062 0.005", "LAK": "0.163 0.068 0.002", "HSE06": "0.176 0.061 0.008"}, "isotropic_coupling_MHz": {"r²SCAN": 4864, "LAK": 4954, "HSE06": 5093}, "principal_values_MHz": {"r²SCAN": [4800, 4801, 4991], "LAK": [4879, 4885, 5097], "HSE06": [5022, 5027, 5230]}}, {"nucleus": "¹⁷O of atom 112", "neighbours_(and_how_many_O_each_metal_has)": "Ga at 1.86 Å (5 O), Ga at 1.90 Å (5 O), In at 2.12 Å (4 O)", "from_the_defect_Å": 3.18, "in_the_perfect_film": "Ga at 1.83 Å (5 O), Ga at 1.89 Å (5 O), In at 2.09 Å (5 O)", "moved_from_there_Å": 0.12, "spin_in_s,_p_and_d": {"r²SCAN": "0.009 0.062 0.000", "LAK": "0.010 0.067 0.000", "HSE06": "0.010 0.063 0.000"}, "isotropic_coupling_MHz": {"r²SCAN": -86, "LAK": -88, "HSE06": -88}, "principal_values_MHz": {"r²SCAN": [-74, -74, -110], "LAK": [-76, -77, -113], "HSE06": [-75, -75, -113]}}, {"nucleus": "¹⁷O of atom 147", "neighbours_(and_how_many_O_each_metal_has)": "Ga at 1.82 Å (4 O), Ga at 1.88 Å (4 O), In at 2.15 Å (4 O)", "from_the_defect_Å": 2.87, "in_the_perfect_film": "Ga at 1.82 Å (4 O), Ga at 1.88 Å (4 O), In at 2.12 Å (5 O)", "moved_from_there_Å": 0.12, "spin_in_s,_p_and_d": {"r²SCAN": "0.012 0.058 0.000", "LAK": "0.012 0.062 0.000", "HSE06": "0.013 0.059 0.000"}, "isotropic_coupling_MHz": {"r²SCAN": -112, "LAK": -114, "HSE06": -118}, "principal_values_MHz": {"r²SCAN": [-100, -101, -135], "LAK": [-102, -103, -136], "HSE06": [-105, -106, -142]}}, {"nucleus": "⁶⁹Ga of atom 64", "neighbours": "O at 1.83, 1.91, 1.99, 2.02 and 2.11 Å; nearest metal Ga at 2.98 Å", "from_the_defect_Å": 2.09, "in_the_perfect_film": "O at 1.85, 1.93, 1.96, 1.97 and 2.16 Å; nearest metal Ga at 3.04 Å", "moved_from_there_Å": 0.15, "spin_in_s,_p_and_d": {"r²SCAN": "0.010 0.009 0.002", "LAK": "0.009 0.007 0.002", "HSE06": "0.010 0.009 0.002"}, "isotropic_coupling_MHz": {"r²SCAN": 203, "LAK": 180, "HSE06": 188}, "principal_values_MHz": {"r²SCAN": [195, 196, 217], "LAK": [172, 172, 195], "HSE06": [180, 180, 203]}}, {"nucleus": "¹¹⁵In of atom 18", "neighbours": "O at 2.07, 2.14, 2.18, 2.20, 2.32 and 2.52 Å; nearest metal Ga at 3.00 Å", "from_the_defect_Å": 4.19, "in_the_perfect_film": "O at 2.02, 2.10, 2.21, 2.28, 2.34 and 2.36 Å; nearest metal Ga at 3.00 Å", "moved_from_there_Å": 0.23, "spin_in_s,_p_and_d": {"r²SCAN": "0.004 0.002 0.001", "LAK": "0.003 0.002 0.001", "HSE06": "0.003 0.002 0.001"}, "isotropic_coupling_MHz": {"r²SCAN": 116, "LAK": 91, "HSE06": 94}, "principal_values_MHz": {"r²SCAN": [114, 114, 121], "LAK": [88, 88, 96], "HSE06": [91, 92, 99]}}, {"nucleus": "¹¹⁵In of atom 8", "neighbours": "O at 2.07, 2.09, 2.11, 2.18 and 2.25 Å; nearest metal Ga at 3.08 Å", "from_the_defect_Å": 4.05, "in_the_perfect_film": "O at 2.07, 2.09, 2.10, 2.14, 2.28 and 2.53 Å; nearest metal Ga at 3.02 Å", "moved_from_there_Å": 0.08, "spin_in_s,_p_and_d": {"r²SCAN": "0.002 0.000 0.000", "LAK": "0.002 0.000 0.000", "HSE06": "0.002 0.000 0.000"}, "isotropic_coupling_MHz": {"r²SCAN": 78.3, "LAK": 59.9, "HSE06": 63.2}, "principal_values_MHz": {"r²SCAN": [77.6, 77.7, 79.5], "LAK": [59.2, 59.4, 61.1], "HSE06": [62.4, 62.6, 64.5]}}], "ESR_pattern's_standard_deviation_mT": {"whole": {"r²SCAN": 499.6, "LAK": 508.6, "HSE06": 522.9}, "without_the_nucleus_that_adds_most": {"r²SCAN": 19.8, "LAK": 15.3, "HSE06": 15.9}}, "run_times": ["r²SCAN single point with spin, and hyperfine couplings, in VASP (179 atoms): 1,687 s on 16 vCPUs (Intel Xeon).", "LAK single point with spin, and hyperfine couplings, in VASP (179 atoms): 2,672 s on 16 vCPUs (AMD EPYC).", "HSE06 single point with spin, and hyperfine couplings, in VASP (179 atoms): 3,946 s on 32 vCPUs (AMD EPYC)."]}